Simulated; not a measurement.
{"formula": "NiPt2", "space_group": "C2/m", "property": "Bader charges", "method": {"name": "r²SCAN, with Bader's analysis of the density", "program": "our DFT code", "known_error": "In our tests on over 100 crystals, our DFT code's and VASP's mean charges of an element differed by 0.01 e in the median, and by about 0.3 e at most, in perchlorates, where our DFT code's match a calculation with all the electrons."}, "notes": ["Sites are numbered by element in the order of the structure's list, and are given only where an element's atoms differ by 0.05 e or more.", "A Bader charge is not an oxidation state: in a salt it's usually smaller, and in an alloy it also counts how the atoms share the space.", "Our own script averages the atoms' charges, and gives any maximum of the density on a bond between two like atoms of a non-metal or metalloid to those atoms.", "Electrons between the atoms, as in an electride, count as an atom's unless the density has a maximum there.", "The values leave out spin–orbit coupling.", "The remaining notes are on the crystal's structure and ground state.", "r²SCAN can give a metal moments that are too large, or that the real one lacks, and can choose the wrong order."], "caution": "The crystal's structure or ground state is in some doubt; see the notes after the results.", "structure": {"cell": {"a": 9.029, "b": 2.742, "c": 7.485, "beta": 114.91}, "sites": [["Ni", "4i", 0.1736, 0, 0.0906], ["Pt", "4i", 0.169, 0, 0.5914], ["Pt", "4i", 0.4901, 0, 0.221]], "relaxed_in": "r²SCAN", "starting_structure": "a calculated one from the Alexandria database"}, "values": {"mean_charges_e": {"Ni": 0.47, "Pt": -0.24}, "charges_of_unlike_sites_e": {"Pt1": -0.15, "Pt2": -0.32}, "mean_basin_volumes_Å3": {"Ni": 10.0, "Pt": 16.0}}, "ground_state": {"method": "r²SCAN", "program": "our DFT code", "energy_above_hull_meV_per_atom": 30, "magnetic_order": "antiferromagnetic", "kind_of_order_is_decided_in_this_method": false}, "notes_on_the_results": {"notes": ["The remaining notes are on the crystal's structure and ground state.", "The crystal lies 30 meV per atom above another structure of this formula, one from Alexandria in space group I4/mmm.", "The magnetic order is undecided, since the lowest states are too close to rank with confidence."]}, "run_times": {"this_property": ["Our DFT code, r²SCAN single point with Bader charges (12 atoms, 540 k-points, spin-polarised): 48 s on 16 vCPUs (AMD EPYC)."]}}